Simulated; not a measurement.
{"formula": "LaCeO2Br2", "space_group": "P4mm", "property": "electric field gradients and quadrupole couplings", "method": {"name": "r²SCAN+rVV10", "program": "dft", "known_error": "In our tests on 74 crystals, none a known magnet or with a U, 83 quadrupole couplings lay typically 10% from the measured ones, but small ones can be far off, and in four salts with nearly degenerate d orbitals Fe's Mössbauer splittings were mostly 1.6 to 3 times too large."}, "notes": ["The gradients are for atoms at rest. Vzz is the tensor's principal value of largest size. A coupling is the size of eQVzz/h, for the isotope's tabulated quadrupole moment Q (Stone, IAEA, INDC(NDS)-0833, 2021). A site's number counts its element's sites in the structure's order.", "Spin–orbit coupling is left out, which can move the gradients at and beside Ce. In our tests it moved some heavy elements' by next to nothing, and Bi's in Bi₂Se₃ by over half.", "The remaining notes are on the crystal's structure and ground state.", "r²SCAN leaves the 4f electron of trivalent Ce at the Fermi level, which can make an insulator a metal. A partly filled 4f shell has several states in r²SCAN, and a calculation can end in one that is up to 0.1 eV per atom above the lowest.", "Beside the open 4f shell of trivalent Ce, Eu or Yb, the gap in r²SCAN+rVV10 usually opens at the 4f levels, and was 4 to 8 times too narrow in our tests on five oxides.", "r²SCAN+rVV10 can choose the wrong magnetic order, or give one to a crystal that really has none."], "caution": "The crystal's structure or ground state is in some doubt; see the notes after the results.", "structure": {"cell": {"a": 4.122, "c": 7.399}, "sites": [["La", "1a", 0, 0, 0], ["Ce", "1b", 0.5, 0.5, 0.321], ["O", "2c", 0.5, 0, 0.1637], ["Br", "1a", 0, 0, 0.5226], ["Br", "1b", 0.5, 0.5, 0.7992]], "relaxed_in": "r²SCAN+rVV10", "starting_structure": "a calculated one from the Open Quantum Materials Database"}, "values": {"sites": {"La": {"Vzz_1e21_V_per_m2": 9.1, "asymmetry": 0.01, "isotope": "139La", "quadrupole_coupling_size_MHz": 45.3, "highest_NQR_line_MHz": 9.71}, "Ce": {"Vzz_1e21_V_per_m2": null}, "O": {"Vzz_1e21_V_per_m2": -0.4, "asymmetry": 0.6, "isotope": "17O", "quadrupole_coupling_size_MHz": 0.247, "highest_NQR_line_MHz": 0.07}, "Br1": {"Vzz_1e21_V_per_m2": -2.16, "asymmetry": 0.31, "Vzz_axis": "along c (towards a neighbouring La)", "isotope": "79Br", "quadrupole_coupling_size_MHz": 16.1, "highest_NQR_line_MHz": 8.18}, "Br2": {"Vzz_1e21_V_per_m2": -1.74, "asymmetry": 0.05, "Vzz_axis": "along c (towards a neighbouring Ce)", "isotope": "79Br", "quadrupole_coupling_size_MHz": 13.0, "highest_NQR_line_MHz": 6.5}}}, "ground_state": {"method": "r²SCAN+rVV10", "program": "dft", "energy_above_hull_meV_per_atom": 1, "magnetic_order": "antiferromagnetic"}, "notes_on_the_results": {"notes": ["In 10²¹ V/m², Vzz comes out as +9.84 (asymmetry 0.25) at Ce. That isn't given as a value, since the f shell may be partly filled, and this calculation can't be relied on for which of its orbitals are filled.", "By Löwdin's projections, Br1's p orbital along the axis of Vzz holds 1.81 electrons, and the two across it 1.80 each on average; Br2's p orbital along the axis of Vzz holds 1.81 electrons, and the two across it 1.80 each on average. These counts move charge from anions to cations, so they compare only between sites with like neighbours, and to about 0.03 electron. In our tests an imbalance of under 0.2 electron followed the gradient poorly.", "The gradients are those of the magnetic state, whose order, uneven filling of the orbitals or slight distortion can give a site a gradient or an asymmetry that the structure's symmetry forbids. Where it makes a site's atoms differ, the largest is given. Vzz runs from −0.40 to +0.22 at O. An NQR line leaves out the hyperfine field of that order, which would split it.", "The remaining notes are on the crystal's structure and ground state.", "The crystal's strongest bonds, judged by their lengths, formed layers before its relaxation, and now form a three-dimensional network."]}, "run_times": {"this_property": ["r²SCAN+rVV10 single point with electric field gradients (12 atoms, 160 k-points, spin-polarised): 20 s on 16 vCPUs (AMD EPYC).", "r²SCAN+rVV10 single point (12 atoms, 160 k-points, spin-polarised): 21 s on 16 vCPUs (AMD EPYC).", "Together these used 11 vCPU-minutes."]}}